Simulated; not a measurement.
{"formula": "ZrN", "space_group": "Fm-3m", "property": "the elastic constants, and the bulk, shear and Young's moduli", "method": {"name": "small strains, starting from the crystal as relaxed in r²SCAN+rVV10", "program": "our DFT code", "run_in": "r²SCAN+rVV10", "as_run": ["Our DFT code strained the relaxed crystal, in r²SCAN+rVV10."], "in_general": "The cell is strained slightly along each independent direction, its atoms are relaxed, and the elastic constants are read from the stresses, in the ground state's own method and magnetic order. The moduli are Hill's means for a dense polycrystal at 0 K. They say how a perfect crystal gives at first, and nothing of when it yields or breaks. Our DFT code, VASP or ABINIT gives the forces and stresses, and our own scripts fit the constants to them. Outside our DFT code they also relax the atoms, and they correct VASP's stress for its cutoff."}, "notes": ["Our DFT code strained the relaxed crystal, in r²SCAN+rVV10."], "values": {"bulk_modulus_in_GPa": 269, "shear_modulus_in_GPa": 159, "Young's_modulus_in_GPa": 399}, "structure": {"cell": {"a": 4.577}, "sites": [["Zr", "4a", 0, 0, 0], ["N", "4b", 0.5, 0.5, 0.5]], "relaxed_in": "r²SCAN+rVV10", "starting_structure": "a measured one from the Crystallography Open Database"}, "notes_on_the_results": {"notes": ["Elastic constants in GPa (atoms relaxed under strains of about 2%): C₁₁ = 571, C₁₂ = 118, C₄₄ = 126.", "A polycrystal, by Hill's mean: bulk modulus 269 GPa, shear modulus 159 GPa, Young's modulus 399 GPa, Poisson's ratio 0.25."]}, "run_times": {"this_calculation": ["Our DFT code, r²SCAN+rVV10 relaxation in a fixed cell for the elastic constants, 2 runs (2 atoms, 25×25×25 k-mesh, 1 step): 6 s each on 16 vCPUs (AMD EPYC)."]}}